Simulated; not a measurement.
{"formula": "K3Sc2NpTe6", "space_group": "C2/m", "property": "magnetic ordering temperature, exchange couplings and magnons", "method": {"name": "r²SCAN linear response, with a classical Monte Carlo", "program": "The DFT code and UppASD 6.0.2", "known_error": "Our tests had too few crystals with such spins to give its error."}, "notes": ["These values belong to the calculated collinear order, which may well not be the real one, and another order would have others.", "The spins are turned slightly, with all the electrons free to relax, and the energy is mapped on E = −Σ J e·e over pairs of unit vectors, so a positive J favours parallel spins.", "The response is on a k-mesh of 60 points, with 252 empty bands and a smearing of 0.05 eV.", "The Curie–Weiss temperature is much rougher than an ordering temperature, and can have the wrong sign where couplings compete.", "With the same couplings, quantum spins S would have mean-field and Curie–Weiss temperatures (S + 1)/S times as large as these classical ones.", "The remaining notes are on the crystal's structure and ground state.", "A partly filled 5f shell has several states in r²SCAN, and a calculation can end in one that is up to 0.1 eV per atom above the lowest, with another gap and another ranking of the magnetic orders.", "The ground state's moments on neptunium are the spins alone, without the orbital moments that spin–orbit coupling brings. The real moments on neptunium, and their order, may be quite different, or they may vanish.", "The ground state's band edges weren't searched for again with spin–orbit coupling, so its gap with that may be too wide. The ground state's two gaps alone don't show whether spin–orbit coupling has inverted the bands.", "With moments on an open 5f shell, the gap in r²SCAN+rVV10 was typically one to two thirds of HSE06's in our tests, both without spin–orbit coupling, which may narrow them.", "With spin–orbit coupling a gap in r²SCAN+rVV10 is usually too narrow, unless the bands are inverted, so it needn't be nearer the real one than the gap without.", "r²SCAN+rVV10 can choose the wrong magnetic order, or give one to a crystal that really has none."], "caution": "Some of these results are doubtful; see the notes after them.", "values": {"neel_temperature_K": null}, "structure": {"cell": {"a": 7.586, "b": 13.162, "c": 8.472, "beta": 107.51}, "sites": [["K", "2a", 0, 0, 0], ["K", "4g", 0, 0.3391, 0], ["Sc", "4h", 0, 0.1677, 0.5], ["Np", "2d", 0, 0.5, 0.5], ["Te", "4i", 0.2172, 0, 0.7041], ["Te", "8j", 0.2442, 0.3245, 0.7062]], "relaxed_in": "r²SCAN+rVV10", "starting_structure": "a calculated one from the Alexandria database"}, "ground_state": {"method": "r²SCAN+rVV10", "program": "dft", "energy_above_hull_meV_per_atom": 0, "magnetic_order": "antiferromagnetic"}, "notes_on_the_results": {"notes": ["Because of the f moments of Np, none of the figures below is given as a value.", "In this calculation it is an insulator. Its spins are Np 3.99 μB, with what they induce around them. Spin–orbit coupling is left out, and the functional describes the f moments of Np badly, so what follows may be far from the truth.", "The chief couplings in meV, each with the first atom's number of such neighbours and how their spins lie: Np–Np −0.08 (2 at 7.59 Å, opposed), +0.02 (4 at 7.59 Å, half opposed).", "All of one atom's couplings add up to: Np +0.18 meV. In such a sum each counts as positive where it favours this order. The model fades them out between 7 and 14 Å, and each sum is of the faded ones, though the chief couplings are given whole. Pairs that the crystal's symmetry relates have different couplings in this order, which no Heisenberg model on a rigid lattice would give. The couplings are therefore averaged for all but the magnons, and then add up to: Np −0.01 meV. In the model, parallel spins lie 0.03 meV per spin above this order, with the structure held.", "Cooled in UppASD, the model ends in another collinear order, 0.09 meV per spin below this order. In that state the Np–Np pairs at 7.59 Å that are parallel in this order have a mean cosine of −1.00, and the Np–Np pairs at 7.59 Å that are opposed in this order have a mean cosine of 0.00.", "In a classical Monte Carlo (UppASD) the cooled state orders at 0.43 K, against 0.62 K in mean field. That state isn't the collinear order that was calculated. Couplings from small turns may not hold so far from the calculated order, so they suggest only that turning some spins would lower it. The Curie–Weiss temperature is −0.26 K for these classical spins.", "In our tests this response put near neighbours' couplings up to about 4 meV too far in favour of the order that it started from. With couplings as weak as these, that can decide whether the order is stable, and raise its temperature and its magnons' energies and speeds.", "The remaining notes are on the crystal's structure and ground state.", "In its magnetic order, a distortion strains the crystal by up to 0.2%, which is averaged out in the structure that is given."]}, "run_times": {"this_property": ["r²SCAN single point (24 atoms, 18 k-points, spin-polarised, light settings): 59 s on 16 vCPUs (Intel Xeon).", "r²SCAN single point with exchange couplings (24 atoms, 60 k-points, spin-polarised): 16 min on 32 vCPUs (Intel Xeon).", "UppASD, classical Heisenberg Monte Carlo temperature scan with the model's ground state and spin waves (2 spins and 30 couplings per cell, supercells of some thousands of spins): 28 s on 16 vCPUs (AMD EPYC).", "Together these used 9.0 vCPU-hours."]}}